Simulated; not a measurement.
{"formula": "Sc4PtCu3", "space_group": "P4/mmm", "property": "plasma frequency and Fermi velocity", "method": {"name": "r²SCAN", "program": "The DFT code and BoltzTraP2 26.3.1", "known_error": "In our tests on 28 metals, its plasma frequencies missed the measured ones by 13% in the median and were mostly too high, most of all in the magnets Fe and FeSn, at 1.7 and 2.6 times the measured."}, "notes": ["BoltzTraP2 interpolated the bands from 904 irreducible k-points. The sums over the Fermi surface are at 300 K, without spin–orbit coupling. The plasma frequency is Drude's, unscreened. All electrons are taken to have one mean free path λ, which isn't calculated. Correlations that make electrons heavier are left out."], "values": {"plasma_frequency_eV": 4.8, "rms_fermi_velocity_1e5_m_per_s": 4.88, "resistivity_times_mean_free_path_1e-16_ohm_m2": 10.8, "lowest_plasma_frequency_eV": 4.71, "highest_plasma_frequency_eV": 4.84, "resistivity_times_mean_free_path_along_best_axis_1e-16_ohm_m2": 10.6, "resistivity_times_mean_free_path_along_worst_axis_1e-16_ohm_m2": 11.0}, "structure": {"cell": {"a": 4.596, "c": 6.487}, "sites": [["Sc", "4i", 0, 0.5, 0.2511], ["Pt", "1a", 0, 0, 0], ["Cu", "1b", 0, 0, 0.5], ["Cu", "1c", 0.5, 0.5, 0], ["Cu", "1d", 0.5, 0.5, 0.5]], "relaxed_in": "r²SCAN", "starting_structure": "a calculated one from the Alexandria database"}, "ground_state": {"method": "r²SCAN", "program": "dft", "energy_above_hull_meV_per_atom": 7, "magnetic_order": "none"}, "notes_on_the_results": {"notes": ["The plasma frequency is 4.84 eV in the ab plane and 4.71 along c, with a root mean square of 4.80. On their own k-mesh, these sums have 0.63 states per eV and atom at the Fermi level.", "The resistivity times λ is 10.6 × 10⁻¹⁶ Ω m² in the ab plane and 11.0 along c, with a harmonic mean of 10.8.", "The remaining notes are on the crystal's structure and ground state.", "The crystal lies 7 meV per atom above another structure of this formula, one built by analogy with a form of Sc₄Ni₃Pt, in space group R-3m."]}, "run_times": {"this_property": ["r²SCAN single point with band energies, 2 runs (8 atoms, 360 k-points): 12 s (bands at 60 k-points) and 17 s (bands at 144 k-points) on 4 vCPUs (AMD EPYC).", "r²SCAN single point with band energies, 5 runs (8 atoms, 360 k-points): from 8 s (bands at 356 k-points) to 17 s (bands at 904 k-points) on 16 vCPUs (AMD EPYC), summing to 65 s.", "BoltzTraP2, band interpolation and Boltzmann transport, 4 runs (8 atoms, 8 bands): from 5 s (60 irreducible k-points) to 10 s (904 irreducible k-points) on 4 vCPUs (AMD EPYC), summing to 25 s.", "Together these used 21 vCPU-minutes."]}}